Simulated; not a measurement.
{"formula": "Y5PdTe4", "space_group": "I4/m", "property": "magnetic ground state among collinear orders", "method": {"name": "r²SCAN+rVV10", "program": "dft", "known_error": "On metals with no moment on V to Ni or in an f shell in our tests, it told rightly whether a magnet has a net moment or is an antiferromagnet in 4 of 7, gave moments to 7 of 18 that have no magnetic order, and made weak magnets' moments several times too large. Its competing phases and elements may have used any of our builds. Put on one zero, their energies agreed within 0.13 meV per atom in nine of ten, but about one magnetic run in fifty ended in another state."}, "notes": ["The moments are spins alone, and a site's is that within a sphere whose radius is about 0.4 of its atom's shortest bond.", "A label such as Y1 counts that element's sites, in the structure's order.", "The values with spin–orbit coupling rest on a further run, with no atom moved and the spins started along c. All the others leave it out."], "caution": "Some of these results are doubtful; see the notes after them.", "values": {"magnetic_order": "ferromagnetic", "kind_of_order_is_decided_in_this_method": false, "net_moment_μB_per_formula_unit": 0.58, "magnetisation_T": 0.024, "site_moments_μB": {"Y1": 0.04, "Y2": 0.03}, "spin_polarisation_at_fermi_level_percent": -40, "with_spin_orbit": {"net_spin_moment_μB_per_formula_unit": 0.62}, "without_it_on_the_same_k_points": {"net_spin_moment_μB_per_formula_unit": 0.63}, "list_of_orders": [{"order": "parallel spins", "energy_meV_per_magnetic_atom": 0}, {"order": "no moments", "energy_meV_per_magnetic_atom": 2.1}]}, "structure": {"cell": {"a": 9.617, "c": 6.128}, "sites": [["Y", "2a", 0, 0, 0], ["Y", "8h", 0.2294, 0.4043, 0], ["Pd", "2b", 0, 0, 0.5], ["Te", "8h", 0.0889, 0.6923, 0]], "relaxed_in": "r²SCAN+rVV10", "starting_structure": "a calculated one from the Alexandria database"}, "ground_state": {"method": "r²SCAN+rVV10", "program": "dft", "energy_above_hull_meV_per_atom": 30}, "notes_on_the_results": {"notes": ["By their coarse meshes of k-points, the list's energies can be several meV off.", "The polarisation is averaged over about 0.1 eV, and is negative since it favours the minority spin.", "The magnetic order is undecided, since the lowest states are too close to rank with confidence. One of them has no moments, and the values are for another. The pairs that Te bridges at over 140° are Y–Te–Y at 6.13 Å (167 to 170°) and 6.32 Å (177°). DFT often gives a metal weak moments that the real one lacks, so this one's may not be real.", "This is the lowest state found from eight collinear starts. The list's distances and energies, per Y, are from rougher runs with fewer k-points, on the structure relaxed from parallel spins. With the full k-points, and relaxed only where that promised a gain, the best other state lies 0.9 meV per Y higher. Most of the moment lies outside the spheres of the atoms that count as magnetic, so these energies aren't couplings between those atoms' spins."]}}